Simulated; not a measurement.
{"material": "amorphous SiO₂/largely crystalline HfO₂ with an oxide layer of 75% Ti and 25% Be", "family": "dipole layers between amorphous silica and largely crystalline hafnia", "design": {"dopant": "Ti", "codopant": "Be", "share": 25}, "added_cations_1e14_per_cm2": {"Be": 1.81, "Ti": 5.44}, "method": "Learned potentials made this structure. NEP89 quenched the two films, and PET-MAD relaxed them, and then, with every mass set to 25 u, melted the middle of the stack at 5000 K, held it at 3200 K for 4.5 ps, cooled it to 1400 K in 9 ps and then to 100 K, and relaxed it. r²SCAN at 500 eV (PAW, Γ point, dipole correction) then relaxed it for up to 12 steps, towards 0.12 eV/Å. Atoms tagged 0 stayed where the potentials put them, and those tagged 2 moved as one body. The undoped stacks' and crystalline oxides' values were calculated beforehand in the DFT code, with the same PAW files. A threshold shift is the vacuum step of a blank, which is the same stack with a layer of HfO₂, less this stack's.", "check_against_measurements": "This method missed its check: for six elements, differences between mean shifts were 0.32 V off, where 0.25 was allowed and predicting no change gives 0.44. That supports a large change's direction, and not its size. The other quantities are unchecked. No measured shift was compared for Be. Measured with Ti alone, in other stacks: about +0.25 V for 1 nm of its oxide (Maeng et al., Applied Physics Letters 96, 082905, 2010).", "limits": "There is no silicon channel, gate metal or fixed charge, and the layer was put at the interface by hand. The potentials have no explicit long-range electrostatics. PET-MAD's energies favour large dipoles more than r²SCAN's do, so it probably exaggerates differences between layers. The slab's free faces can set its gap. The melt's height is fixed by an assumed volume for each oxide, which the added thickness mostly repeats.", "note": "This is one small glass. Its step scatters from glass to glass by 0.6 to 1.2 V, depending on the layer, so only the mean of many is a prediction. A state's shares are as the DFT code divides it among the atoms, and another division would give other shares.", "zero_of_the_shifts": "The blank only adds HfO₂ to HfO₂, which should shift nothing, yet its vacuum step lies 0.26 ± 0.05 V from that of the stack with no layer, for an unknown cause. So the zero of these shifts is unsure by about that much, and those from the blank were mostly more negative than the measured ones. This layer's mean shift is negative from the blank and positive from the stack with no layer, so the calculation doesn't show which way it moves a threshold.", "threshold_shift_of_all_cells_V": {"mean": -0.066, "standard_error": 0.066, "cells": 126, "mean_from_the_stack_with_no_layer": 0.199}, "r2SCAN": {"vacuum_step_hafnia_less_silica_eV": -1.823, "slab_gap_eV": 3.035, "highest_filled_state_shares": {"O": 0.95, "Si": 0.01, "Hf": 0.02, "Ti": 0.02, "Be": 0.01}, "lowest_empty_state_shares": {"O": 0.2, "Si": 0.0, "Hf": 0.02, "Ti": 0.77, "Be": 0.0}, "threshold_shift_V": 0.796, "largest_force_left_eV_per_angstrom": 0.096, "dopants": {"Be": {"effective_coordination_number": 2.9, "oxygen_bond_angstrom": 1.56, "share_of_its_oxygens_on_Si": 0.17, "share_of_its_oxygens_on_Hf": 0.5}, "Ti": {"effective_coordination_number": 4.24, "oxygen_bond_angstrom": 1.862, "share_of_its_oxygens_on_Si": 0.23, "share_of_its_oxygens_on_Hf": 0.64}}, "Si_O_Si_bridges": 44, "oxygens_on_one_Si": 8, "O_O_bonds": 0}, "structure_from_the_learned_potentials": {"cell_angstrom": [10.5, 10.5, 29.0], "elements": "O Si O Si O O O O O O Si O Si O O O O Si O Si O O O Si O O Si O O O O Si Si Si O O Si O Si O O O O O O O Si Si Si O Si O Si Si O Si O O O O Si O Si Si O O O O O O Si O O Hf O O O O O O O Hf O O Hf O O Hf Hf Hf Hf O O O O O Hf O O O O O Hf O Hf Hf Hf O Hf O Hf Hf O O O Hf O Hf Hf O O O O Hf O O O O O O Hf O O Hf O O Hf O O Hf Hf O O O O Ti O O Ti O O O O Ti O Ti O O Ti O O Be O Be Ti O", "tags": "1000110001011011010110111001100111110001110011100010011110000100000001001121121222111222111222112121122121211221121121122122122221122211211222111111111111111111111111", "positions_angstrom": [[0.946, 2.986, 10.704], [8.499, 0.38, 6.653], [6.005, 5.307, 8.245], [9.253, 5.872, 7.188], [6.148, 5.176, 12.501], [6.954, 3.427, 10.077], [2.183, 1.842, 8.434], [8.112, 10.235, 8.096], [0.698, 2.908, 6.514], [6.259, 8.904, 9.337], [9.8, 2.844, 7.361], [10.129, 6.467, 10.989], [0.952, 1.816, 9.57], [5.594, 0.103, 7.627], [1.93, 3.65, 12.993], [8.26, 2.079, 11.845], [1.512, 9.627, 8.102], [6.339, 8.101, 10.723], [10.091, 1.973, 8.697], [9.198, 7.377, 10.017], [4.668, 4.383, 10.231], [7.318, 10.379, 5.641], [6.672, 0.889, 10.018], [2.534, 5.125, 13.211], [6.124, 9.23, 11.883], [7.854, 5.862, 6.356], [1.434, 7.113, 6.339], [9.329, 10.261, 12.323], [2.687, 8.347, 10.076], [1.994, 0.681, 6.073], [9.397, 4.352, 7.727], [10.46, 9.826, 11.247], [9.013, 1.225, 12.997], [0.561, 3.215, 12.28], [1.324, 6.254, 13.045], [5.254, 6.924, 10.729], [5.011, 2.874, 6.438], [5.503, 6.865, 6.138], [4.252, 7.87, 6.146], [7.786, 7.387, 10.796], [3.44, 10.484, 11.433], [0.776, 0.469, 10.452], [9.069, 6.907, 8.452], [4.816, 9.271, 5.43], [9.84, 8.863, 10.116], [3.537, 8.207, 12.618], [4.99, 5.479, 11.425], [2.5, 8.381, 8.494], [2.096, 2.129, 6.829], [8.59, 2.023, 6.631], [2.706, 9.031, 11.535], [5.71, 4.23, 5.857], [5.738, 3.947, 9.122], [10.269, 6.029, 12.54], [9.594, 6.963, 13.716], [6.882, 2.131, 11.041], [9.988, 4.435, 12.535], [1.685, 7.072, 7.958], [0.053, 6.23, 6.22], [9.991, 10.393, 6.347], [1.025, 9.971, 6.572], [3.538, 5.533, 12.074], [6.66, 10.376, 8.809], [6.28, 5.552, 6.644], [3.852, 8.416, 7.613], [5.303, 1.534, 5.556], [3.381, 3.003, 6.404], [5.571, 2.79, 7.983], [1.128, 8.597, 5.744], [10.473, 1.933, 13.056], [5.718, 0.02, 6.004], [2.946, 6.941, 5.653], [6.838, 3.089, 18.756], [7.336, 1.889, 16.093], [6.418, 9.184, 21.75], [3.16, 5.212, 14.655], [9.632, 0.246, 17.551], [6.415, 3.938, 21.752], [1.096, 5.669, 19.885], [8.168, 3.611, 23.562], [8.167, 8.863, 23.563], [4.665, 5.052, 22.045], [1.18, 0.04, 19.983], [10.103, 8.301, 18.446], [10.104, 1.103, 19.376], [9.916, 9.186, 21.747], [1.174, 1.169, 23.51], [8.166, 10.3, 22.037], [6.174, 7.003, 16.255], [2.856, 1.126, 19.238], [2.428, 5.852, 16.352], [9.919, 1.211, 21.556], [4.668, 1.169, 23.509], [2.914, 3.939, 21.752], [3.034, 4.673, 18.025], [4.505, 7.616, 19.678], [4.668, 10.299, 22.038], [4.722, 10.404, 19.792], [1.165, 3.609, 23.57], [0.536, 1.57, 15.853], [8.757, 3.157, 16.639], [6.417, 6.462, 21.56], [2.916, 7.715, 23.142], [6.863, 0.501, 17.523], [2.916, 2.462, 23.137], [5.058, 4.112, 17.814], [9.917, 2.465, 23.138], [4.613, 5.835, 16.617], [8.321, 9.16, 18.168], [1.162, 8.862, 23.564], [1.166, 5.05, 22.045], [9.834, 6.648, 19.41], [4.66, 10.221, 14.04], [2.919, 1.216, 21.55], [8.166, 0.166, 19.797], [3.033, 6.13, 19.443], [4.662, 3.609, 23.566], [6.377, 6.739, 19.523], [4.162, 8.841, 18.061], [9.92, 3.934, 21.751], [8.159, 1.172, 23.507], [4.472, 2.322, 18.85], [1.173, 6.422, 23.514], [1.165, 10.302, 22.037], [9.326, 5.666, 17.584], [2.921, 6.465, 21.558], [2.915, 9.19, 21.755], [9.916, 6.461, 21.56], [8.168, 6.421, 23.515], [6.314, 8.246, 18.051], [6.231, 1.232, 19.336], [6.415, 1.212, 21.551], [4.668, 8.859, 23.563], [6.418, 7.713, 23.142], [0.495, 6.786, 15.831], [8.086, 7.827, 19.753], [9.917, 7.718, 23.139], [4.842, 5.115, 19.857], [5.66, 7.188, 14.244], [6.415, 2.464, 23.135], [8.168, 5.051, 22.042], [4.667, 6.419, 23.519], [1.271, 2.1, 18.456], [9.565, 3.034, 19.02], [4.795, 8.568, 16.173], [8.31, 4.15, 18.363], [8.148, 1.199, 14.368], [5.684, 1.841, 12.111], [9.109, 6.454, 15.797], [7.518, 5.767, 15.055], [1.148, 9.072, 12.143], [1.094, 4.289, 16.322], [2.693, 7.377, 17.89], [0.275, 2.886, 16.944], [5.8, 3.047, 16.24], [5.031, 0.129, 12.335], [6.684, 5.531, 17.866], [2.993, 10.367, 17.792], [0.817, 8.031, 14.472], [8.231, 7.912, 16.376], [8.212, 5.271, 19.93], [0.03, 0.171, 16.199], [0.191, 9.465, 15.221], [6.506, 5.92, 13.754], [4.246, 8.424, 14.314], [2.576, 7.88, 15.024]]}, "structure_after_r2SCAN": {"cell_angstrom": [10.5, 10.5, 29.0], "elements": "O Si O Si O O O O O O Si O Si O O O O Si O Si O O O Si O O Si O O O O Si Si Si O O Si O Si O O O O O O O Si Si Si O Si O Si Si O Si O O O O Si O Si Si O O O O O O Si O O Hf O O O O O O O Hf O O Hf O O Hf Hf Hf Hf O O O O O Hf O O O O O Hf O Hf Hf Hf O Hf O Hf Hf O O O Hf O Hf Hf O O O O Hf O O O O O O Hf O O Hf O O Hf O O Hf Hf O O O O Ti O O Ti O O O O Ti O Ti O O Ti O O Be O Be Ti O", "tags": "1000110001011011010110111001100111110001110011100010011110000100000001001121121222111222111222112121122121211221121121122122122221122211211222111111111111111111111111", "positions_angstrom": [[0.949, 2.982, 10.667], [8.499, 0.38, 6.653], [6.005, 5.307, 8.245], [9.253, 5.872, 7.188], [6.234, 5.082, 12.43], [6.974, 3.433, 10.059], [2.183, 1.842, 8.434], [8.112, 10.235, 8.096], [0.698, 2.908, 6.514], [6.281, 8.9, 9.339], [9.8, 2.844, 7.361], [10.168, 6.383, 10.95], [0.958, 1.805, 9.553], [5.594, 0.103, 7.627], [2.02, 3.579, 12.907], [8.339, 2.035, 11.762], [1.512, 9.627, 8.102], [6.401, 8.106, 10.724], [10.091, 1.973, 8.697], [9.258, 7.348, 10.01], [4.666, 4.364, 10.223], [7.318, 10.379, 5.641], [6.647, 0.893, 10.016], [2.623, 5.046, 13.153], [6.174, 9.224, 11.887], [7.854, 5.862, 6.356], [1.434, 7.113, 6.339], [9.378, 10.199, 12.243], [2.735, 8.341, 10.067], [1.994, 0.681, 6.073], [9.397, 4.352, 7.727], [10.546, 9.783, 11.207], [9.076, 1.161, 12.91], [0.616, 3.158, 12.251], [1.407, 6.173, 12.99], [5.346, 6.9, 10.721], [5.011, 2.874, 6.438], [5.503, 6.865, 6.138], [4.252, 7.87, 6.146], [7.867, 7.435, 10.813], [3.514, 10.476, 11.424], [0.828, 0.455, 10.432], [9.069, 6.907, 8.452], [4.816, 9.271, 5.43], [9.979, 8.794, 10.074], [3.608, 8.187, 12.597], [5.06, 5.456, 11.4], [2.5, 8.381, 8.494], [2.096, 2.129, 6.829], [8.59, 2.023, 6.631], [2.786, 9.024, 11.523], [5.71, 4.23, 5.857], [5.738, 3.947, 9.122], [10.346, 5.959, 12.496], [9.693, 6.902, 13.664], [6.923, 2.137, 11.024], [10.054, 4.373, 12.554], [1.685, 7.072, 7.958], [0.053, 6.23, 6.22], [9.991, 10.393, 6.347], [1.025, 9.971, 6.572], [3.62, 5.553, 12.058], [6.66, 10.376, 8.809], [6.28, 5.552, 6.644], [3.852, 8.416, 7.613], [5.303, 1.534, 5.556], [3.381, 3.003, 6.404], [5.571, 2.79, 7.983], [1.128, 8.597, 5.744], [10.536, 1.863, 13.008], [5.718, 0.02, 6.004], [2.946, 6.941, 5.653], [7.005, 2.89, 18.565], [7.444, 1.754, 16.009], [6.614, 8.979, 21.623], [3.271, 5.079, 14.591], [9.808, 0.071, 17.449], [6.611, 3.732, 21.624], [1.284, 5.471, 19.762], [8.364, 3.406, 23.435], [8.364, 8.658, 23.436], [4.862, 4.847, 21.918], [1.37, -0.14, 19.858], [10.295, 8.115, 18.338], [10.284, 0.924, 19.259], [10.112, 8.98, 21.619], [1.37, 0.964, 23.383], [8.362, 10.095, 21.91], [6.327, 6.866, 16.15], [3.023, 0.96, 19.112], [2.557, 5.725, 16.273], [10.116, 1.006, 21.428], [4.864, 0.964, 23.382], [3.11, 3.734, 21.625], [3.196, 4.495, 17.907], [4.694, 7.422, 19.586], [4.864, 10.094, 21.91], [4.906, 10.211, 19.668], [1.361, 3.404, 23.443], [0.697, 1.452, 15.761], [8.881, 3.034, 16.485], [6.613, 6.257, 21.433], [3.112, 7.51, 23.014], [7.017, 0.325, 17.416], [3.112, 2.257, 23.01], [5.205, 3.939, 17.686], [10.113, 2.26, 23.011], [4.771, 5.717, 16.548], [8.508, 8.966, 18.072], [1.358, 8.657, 23.437], [1.363, 4.845, 21.917], [10.022, 6.451, 19.285], [4.762, 10.174, 14.03], [3.115, 1.01, 21.422], [8.356, -0.031, 19.687], [3.22, 5.941, 19.324], [4.859, 3.404, 23.438], [6.554, 6.544, 19.401], [4.333, 8.679, 17.986], [10.116, 3.729, 21.624], [8.356, 0.967, 23.38], [4.65, 2.149, 18.754], [1.369, 6.217, 23.386], [1.362, 10.096, 21.909], [9.482, 5.514, 17.46], [3.117, 6.26, 21.43], [3.111, 8.985, 21.628], [10.112, 6.256, 21.433], [8.365, 6.216, 23.388], [6.488, 8.069, 17.958], [6.404, 1.056, 19.213], [6.611, 1.007, 21.424], [4.864, 8.654, 23.436], [6.614, 7.508, 23.015], [0.64, 6.648, 15.722], [8.276, 7.614, 19.633], [10.113, 7.512, 23.012], [5.038, 4.921, 19.729], [5.799, 7.102, 14.147], [6.611, 2.259, 23.008], [8.365, 4.846, 21.915], [4.863, 6.214, 23.392], [1.445, 1.945, 18.36], [9.719, 2.828, 18.832], [4.972, 8.454, 16.102], [8.461, 3.994, 18.196], [8.213, 1.096, 14.277], [5.762, 1.864, 12.135], [9.259, 6.323, 15.672], [7.651, 5.639, 14.935], [1.227, 9.051, 12.125], [1.2, 4.184, 16.261], [2.846, 7.221, 17.816], [0.41, 2.751, 16.866], [5.888, 2.878, 16.099], [5.102, 0.145, 12.333], [6.863, 5.345, 17.732], [3.178, 10.21, 17.671], [0.997, 7.933, 14.402], [8.386, 7.77, 16.274], [8.403, 5.057, 19.803], [0.203, 0.048, 16.112], [0.346, 9.357, 15.138], [6.631, 5.828, 13.667], [4.4, 8.362, 14.264], [2.733, 7.766, 14.989]]}, "run_times": ["melt and quench of 2 cells with the learned potential PET-MAD, 64 runs (166 atoms): 2,324 to 5,666 s each on 4 vCPUs (AMD EPYC, Intel Xeon).", "r²SCAN relaxation, 128 runs (166 atoms): 115 to 806 s each on 16 vCPUs (AMD EPYC, Intel Xeon).", "HSE06 single point, 4 runs (166 atoms): 637 to 804 s each on 16 vCPUs (AMD EPYC, Intel Xeon)."]}